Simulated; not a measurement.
{"formula": "La3PI3", "space_group": "I4_132", "property": "band gap", "method": {"name": "HSE06, without phonons or spin–orbit coupling", "program": "dft", "known_error": "In our tests HSE06 closed several narrow gaps, of up to 0.3 eV, and an optical one of 0.75 eV. A zero can also be false where the real crystal has a lower symmetry."}, "notes": ["The calculation keeps the crystal's symmetry, so it could miss a gap that needs orbitals or charges to order, or atoms to pair."], "structure": {"cell": {"a": 12.458}, "sites": [["La", "24g", 0.125, 0.1078, 0.3578], ["P", "8a", 0.125, 0.125, 0.125], ["I", "24h", 0.125, 0.3863, 0.8637]], "relaxed_in": "r²SCAN+rVV10", "starting_structure": "a measured one from the Crystallography Open Database"}, "values": {"band_gap_eV": 0.0, "band_gap_with_spin_orbit_eV": null}, "ground_state": {"method": "r²SCAN+rVV10", "program": "dft", "energy_above_hull_meV_per_atom": 0, "band_gap_eV": 0.0, "band_gap_with_spin_orbit_eV": 0.0, "magnetic_order": "none"}, "notes_on_the_results": {"notes": ["HSE06 with spin–orbit coupling wasn't run, since so plain a metal would have no gap with it either."]}, "run_times": {"this_property": ["HSE06 single point with band energies (28 atoms, 3×3×3 k-mesh, bands at 4 k-points): 93 s on 32 vCPUs (AMD EPYC)."]}}